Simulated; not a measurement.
{"formula": "Na8P2S", "space_group": "C2/m", "property": "electric field gradients and quadrupole couplings", "method": {"name": "r²SCAN", "program": "dft", "known_error": "In our tests on 74 crystals, 83 quadrupole couplings of various elements lay typically 10% from the measured ones, and within 25% four times in five, though small ones can be far off."}, "notes": ["The gradients are for atoms at rest. Vzz is the tensor's principal value of largest size. A coupling is the size of eQVzz/h, for the isotope's tabulated quadrupole moment Q (Stone, IAEA, INDC(NDS)-0833, 2021). A site's number counts its element's sites in the structure's order."], "values": {"sites": {"Na1": {"Vzz_1e21_V_per_m2": 2.36, "asymmetry": 0.07, "Vzz_axis": "at 88° to its shortest bond (to S)", "isotope": "23Na", "quadrupole_coupling_size_MHz": 5.92, "highest_NQR_line_MHz": 2.96}, "Na2": {"Vzz_1e21_V_per_m2": 0.41, "asymmetry": 0.66, "Vzz_axis": "towards a neighbouring Na", "isotope": "23Na", "quadrupole_coupling_size_MHz": 1.04, "highest_NQR_line_MHz": 0.554}, "Na3": {"Vzz_1e21_V_per_m2": 1.49, "asymmetry": 0.55, "Vzz_axis": "at 75° to its shortest bond (to P)", "isotope": "23Na", "quadrupole_coupling_size_MHz": 3.74, "highest_NQR_line_MHz": 1.96}, "Na4": {"Vzz_1e21_V_per_m2": -0.94, "asymmetry": 0.42, "Vzz_axis": "towards a neighbouring P", "isotope": "23Na", "quadrupole_coupling_size_MHz": 2.36, "highest_NQR_line_MHz": 1.21}, "P": {"Vzz_1e21_V_per_m2": -1.62, "asymmetry": 0.8}, "S": {"Vzz_1e21_V_per_m2": -0.84, "asymmetry": 0.6, "isotope": "33S", "quadrupole_coupling_size_MHz": 1.42, "highest_NQR_line_MHz": 0.75}}}, "structure": {"cell": {"a": 16.834, "b": 4.789, "c": 6.702, "beta": 112.78}, "sites": [["Na", "4i", 0.1005, 0, 0.4333], ["Na", "4i", 0.1659, 0, 0.9469], ["Na", "4i", 0.2849, 0, 0.6936], ["Na", "4i", 0.4834, 0, 0.2283], ["P", "4i", 0.333, 0, 0.3278], ["S", "2a", 0, 0, 0]], "relaxed_in": "r²SCAN", "starting_structure": "a calculated one from the Alexandria database"}, "ground_state": {"method": "r²SCAN", "program": "dft", "energy_above_hull_meV_per_atom": 33, "magnetic_order": "none"}, "notes_on_the_results": {"notes": ["The remaining notes are on the crystal's structure and ground state.", "At its size, the gap in r²SCAN is typically 20 to 40% too narrow, by our tests, and can be under half the real one."]}, "run_times": {"this_property": ["r²SCAN single point with electric field gradients (11 atoms, 200 k-points): 17 s on 4 vCPUs (AMD EPYC)."]}}